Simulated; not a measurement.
{"material": "amorphous Y₀.₇Zr₀.₃O₁.₆₅ on 4H-SiC", "family": "amorphous insulators on GaN and silicon carbide", "design": {"channel": "4H-SiC", "host": "Y", "guest": "Zr", "share": 0.3, "nitrogen": 0}, "what": "one periodic stack of amorphous Y₀.₇Zr₀.₃O₁.₆₅ and 4H-SiC(0001), with two interfaces", "formula": "Y24Zr10C120H24O68Si120", "method": "Quenched from the melt with the learned potential PET-MAD, and partly relaxed in r²SCAN with the channel's inner planes held. The barriers use this stack's line-up, HSE06 edges for the channel, and dielectric-dependent PBE0 edges for the vibrating glass. The channel is two mirrored halves, whose backs are capped with hydrogen and face each other across a gap.", "check_against_measurements": {"summary": "Barriers for holes were compared with 18 photoemission values from three groups, mostly of simple oxides on GaN. A change of insulator within one group's values was 0.63 eV off, against 1.03 eV for predicting no change, but among the metal oxides alone it was hardly better than predicting no change. Barriers for electrons failed the same check (1.6 eV off, no better than no change), and oxynitrides, the interface's own dipole and the other properties are unchecked.", "properties": {"barrier for holes": {"bar": "missed, with an error in a change of 0.63 eV, where 0.5 was allowed and predicting no change gives 1.03", "least_change_taken_as_resolved": "0.65 eV"}}, "failed": {"barrier for electrons": "an error in a change of 1.63 eV, against a bar of 0.50 and 1.60 for predicting no change"}}, "known_limit": "Against 12 measured cases on GaN and SiC, ten of this method's conduction edges were within about 0.8 eV, as often high as low. MgO's was about 3 eV too low, and that of an oxide of Al and Ti 1.5 eV too high. So a change in the barrier for electrons between insulators was no better than predicting none.", "caveats": ["By our own rule, a cell is partly crystallised if its cations' strongest Bragg peak is over half a perfect crystal's. Glassy ones have 0.15 to 0.4 of it, and some lie between.", "The hybrid's gaps of these glasses can miss those of real films by about 2 eV either way. Silica's is 9.9 eV against a measured 8.9 (Afanas'ev and Stesmans, 2000), and MgO's barriers on GaN are 2.3 eV for holes and 0.1 for electrons, against a measured 1.2 and 2.8 (Supardan and colleagues, 2019)."], "caution": "Some of these results are doubtful; see the notes after them.", "quench_ps": 13.8, "partly_crystallised": false, "strongest_bragg_peak_of_the_cations": 0.496, "barriers_ev": {"electrons": 0.017, "holes": 2.878}, "r2scan_gap_at_one_k_point_ev": 1.999, "largest_force_left_ev_angstrom": 0.063, "structure_from_learned_potential": {"lattice_angstrom": [[9.228, 5.328, 0.0], [-9.228, 5.328, 0.0], [0.0, 0.0, 44.784]], "sites_fractional": [["Si", 0.0045, 0.5015, 0.6118], ["Si", 0.1657, 0.836, 0.612], ["Si", 0.0046, 0.0008, 0.6111], ["Si", 0.1703, 0.3338, 0.6108], ["Si", 0.334, 0.6716, 0.6123], ["Si", 0.3349, 0.1696, 0.6115], ["Si", 0.5, 0.5024, 0.6109], ["Si", 0.666, 0.8333, 0.6116], ["Si", 0.4987, 0.0004, 0.6125], ["Si", 0.6675, 0.3356, 0.6125], ["Si", 0.8331, 0.6681, 0.6129], ["Si", 0.8373, 0.1659, 0.6128], ["C", 0.168, 0.6702, 0.598], ["C", 0.3336, 0.0019, 0.5982], ["C", 0.169, 0.1669, 0.597], ["C", 0.3347, 0.5046, 0.5977], ["C", 0.501, 0.8359, 0.5979], ["C", 0.5015, 0.3352, 0.5978], ["C", 0.6674, 0.6678, 0.5978], ["C", 0.8354, 0.9998, 0.5983], ["C", 0.6687, 0.1677, 0.5994], ["C", 0.8349, 0.501, 0.5988], ["C", 0.9996, 0.8328, 0.5977], ["C", 0.0011, 0.333, 0.598], ["Si", 0.1669, 0.6673, 0.5558], ["Si", 0.3332, 0.0002, 0.5558], ["Si", 0.167, 0.1664, 0.5553], ["Si", 0.3336, 0.5012, 0.5557], ["Si", 0.5, 0.8337, 0.5558], ["Si", 0.5003, 0.3335, 0.5556], ["Si", 0.6669, 0.6669, 0.5557], ["Si", 0.8336, 0.0, 0.5559], ["Si", 0.6671, 0.1669, 0.5563], ["Si", 0.8335, 0.5001, 0.5562], ["Si", 0.9998, 0.8329, 0.5557], ["Si", 0.9997, 0.333, 0.5558], ["C", 0.1667, 0.5, 0.5418], ["C", 0.3333, 0.8333, 0.5418], ["C", 0.1667, 1.0, 0.5418], ["C", 0.3333, 0.3333, 0.5418], ["C", 0.5, 0.6667, 0.5418], ["C", 0.5, 0.1667, 0.5418], ["C", 0.6667, 0.5, 0.5418], ["C", 0.8333, 0.8333, 0.5418], ["C", 0.6667, 1.0, 0.5418], ["C", 0.8333, 0.3333, 0.5418], ["C", 0.0, 0.6667, 0.5418], ["C", 0.0, 0.1667, 0.5418], ["Si", 0.1667, 0.5, 0.4995], ["Si", 0.3333, 0.8333, 0.4995], ["Si", 0.1667, 1.0, 0.4995], ["Si", 0.3333, 0.3333, 0.4995], ["Si", 0.5, 0.6667, 0.4995], ["Si", 0.5, 0.1667, 0.4995], ["Si", 0.6667, 0.5, 0.4995], ["Si", 0.8333, 0.8333, 0.4995], ["Si", 0.6667, 1.0, 0.4995], ["Si", 0.8333, 0.3333, 0.4995], ["Si", 0.0, 0.6667, 0.4995], ["Si", 0.0, 0.1667, 0.4995], ["C", 0.1667, 0.6667, 0.4854], ["C", 0.3333, 0.0, 0.4854], ["C", 0.1667, 0.1667, 0.4854], ["C", 0.3333, 0.5, 0.4854], ["C", 0.5, 0.8333, 0.4854], ["C", 0.5, 0.3333, 0.4854], ["C", 0.6667, 0.6667, 0.4854], ["C", 0.8333, 0.0, 0.4854], ["C", 0.6667, 0.1667, 0.4854], ["C", 0.8333, 0.5, 0.4854], ["C", 0.0, 0.8333, 0.4854], ["C", 0.0, 0.3333, 0.4854], ["Si", 0.1667, 0.6667, 0.4432], ["Si", 0.3333, 0.0, 0.4432], ["Si", 0.1667, 0.1667, 0.4432], ["Si", 0.3333, 0.5, 0.4432], ["Si", 0.5, 0.8333, 0.4432], ["Si", 0.5, 0.3333, 0.4432], ["Si", 0.6667, 0.6667, 0.4432], ["Si", 0.8333, 0.0, 0.4432], ["Si", 0.6667, 0.1667, 0.4432], ["Si", 0.8333, 0.5, 0.4432], ["Si", 0.0, 0.8333, 0.4432], ["Si", 0.0, 0.3333, 0.4432], ["C", 1.0, 0.5, 0.4293], ["C", 0.1667, 0.8333, 0.4293], ["C", 0.0, 0.0, 0.4293], ["C", 0.1667, 0.3333, 0.4293], ["C", 0.3333, 0.6667, 0.4293], ["C", 0.3333, 0.1667, 0.4293], ["C", 0.5, 0.5, 0.4293], ["C", 0.6667, 0.8333, 0.4293], ["C", 0.5, 1.0, 0.4293], ["C", 0.6667, 0.3333, 0.4293], ["C", 0.8333, 0.6667, 0.4293], ["C", 0.8333, 0.1667, 0.4293], ["Si", 1.0, 0.5, 0.387], ["Si", 0.1667, 0.8333, 0.387], ["Si", 0.0, 0.0, 0.387], ["Si", 0.1667, 0.3333, 0.387], ["Si", 0.3333, 0.6667, 0.387], ["Si", 0.3333, 0.1667, 0.387], ["Si", 0.5, 0.5, 0.387], ["Si", 0.6667, 0.8333, 0.387], ["Si", 0.5, 1.0, 0.387], ["Si", 0.6667, 0.3333, 0.387], ["Si", 0.8333, 0.6667, 0.387], ["Si", 0.8333, 0.1667, 0.387], ["C", 0.1667, 0.6667, 0.373], ["C", 0.3333, 0.0, 0.373], ["C", 0.1667, 0.1667, 0.373], ["C", 0.3333, 0.5, 0.373], ["C", 0.5, 0.8333, 0.373], ["C", 0.5, 0.3333, 0.373], ["C", 0.6667, 0.6667, 0.373], ["C", 0.8333, 0.0, 0.373], ["C", 0.6667, 0.1667, 0.373], ["C", 0.8333, 0.5, 0.373], ["C", 0.0, 0.8333, 0.373], ["C", 0.0, 0.3333, 0.373], ["H", 0.1667, 0.6667, 0.3491], ["H", 0.3333, 0.0, 0.3491], ["H", 0.1667, 0.1667, 0.3491], ["H", 0.3333, 0.5, 0.3491], ["H", 0.5, 0.8333, 0.3491], ["H", 0.5, 0.3333, 0.3491], ["H", 0.6667, 0.6667, 0.3491], ["H", 0.8333, 0.0, 0.3491], ["H", 0.6667, 0.1667, 0.3491], ["H", 0.8333, 0.5, 0.3491], ["H", 0.0, 0.8333, 0.3491], ["H", 0.0, 0.3333, 0.3491], ["Si", 0.9958, 0.4998, 0.999], ["Si", 0.1662, 0.8337, 0.9994], ["Si", 0.0071, 0.0068, 0.9971], ["Si", 0.1728, 0.3408, 0.0001], ["Si", 0.3368, 0.6708, 0.0001], ["Si", 0.3366, 0.1728, 0.0001], ["Si", 0.5041, 0.5089, 0.9989], ["Si", 0.675, 0.8394, 0.0003], ["Si", 0.4974, 0.9995, 0.0015], ["Si", 0.6652, 0.3352, 0.9997], ["Si", 0.833, 0.6676, 0.9987], ["Si", 0.833, 0.1677, 0.9989], ["C", 0.1662, 0.6666, 0.0132], ["C", 0.3313, 0.0018, 0.0141], ["C", 0.1694, 0.1712, 0.0137], ["C", 0.3374, 0.5058, 0.0142], ["C", 0.5033, 0.8354, 0.0143], ["C", 0.5021, 0.3394, 0.0136], ["C", 0.6699, 0.6704, 0.0141], ["C", 0.8404, 0.0062, 0.0133], ["C", 0.667, 0.1688, 0.0137], ["C", 0.8321, 0.5009, 0.0138], ["C", 0.0004, 0.8363, 0.0124], ["C", 0.0003, 0.3353, 0.0129], ["Si", 0.1663, 0.6664, 0.0558], ["Si", 0.3325, 0.0002, 0.0562], ["Si", 0.1667, 0.167, 0.0558], ["Si", 0.3343, 0.5011, 0.0562], ["Si", 0.5005, 0.8333, 0.0563], ["Si", 0.5005, 0.3347, 0.0559], ["Si", 0.6673, 0.667, 0.056], ["Si", 0.8353, 0.0014, 0.0557], ["Si", 0.6672, 0.1673, 0.056], ["Si", 0.833, 0.5001, 0.0559], ["Si", 0.9998, 0.8342, 0.0553], ["Si", 0.9998, 0.3335, 0.0557], ["C", 0.1667, 0.5, 0.0702], ["C", 0.3333, 0.8333, 0.0702], ["C", 0.1667, 1.0, 0.0702], ["C", 0.3333, 0.3333, 0.0702], ["C", 0.5, 0.6667, 0.0702], ["C", 0.5, 0.1667, 0.0702], ["C", 0.6667, 0.5, 0.0702], ["C", 0.8333, 0.8333, 0.0702], ["C", 0.6667, 1.0, 0.0702], ["C", 0.8333, 0.3333, 0.0702], ["C", 0.0, 0.6667, 0.0702], ["C", 0.0, 0.1667, 0.0702], ["Si", 0.1667, 0.5, 0.1124], ["Si", 0.3333, 0.8333, 0.1124], ["Si", 0.1667, 1.0, 0.1124], ["Si", 0.3333, 0.3333, 0.1124], ["Si", 0.5, 0.6667, 0.1124], ["Si", 0.5, 0.1667, 0.1124], ["Si", 0.6667, 0.5, 0.1124], ["Si", 0.8333, 0.8333, 0.1124], ["Si", 0.6667, 1.0, 0.1124], ["Si", 0.8333, 0.3333, 0.1124], ["Si", 0.0, 0.6667, 0.1124], ["Si", 0.0, 0.1667, 0.1124], ["C", 0.1667, 0.6667, 0.1265], ["C", 0.3333, 0.0, 0.1265], ["C", 0.1667, 0.1667, 0.1265], ["C", 0.3333, 0.5, 0.1265], ["C", 0.5, 0.8333, 0.1265], ["C", 0.5, 0.3333, 0.1265], ["C", 0.6667, 0.6667, 0.1265], ["C", 0.8333, 0.0, 0.1265], ["C", 0.6667, 0.1667, 0.1265], ["C", 0.8333, 0.5, 0.1265], ["C", 0.0, 0.8333, 0.1265], ["C", 0.0, 0.3333, 0.1265], ["Si", 0.1667, 0.6667, 0.1687], ["Si", 0.3333, 0.0, 0.1687], ["Si", 0.1667, 0.1667, 0.1687], ["Si", 0.3333, 0.5, 0.1687], ["Si", 0.5, 0.8333, 0.1687], ["Si", 0.5, 0.3333, 0.1687], ["Si", 0.6667, 0.6667, 0.1687], ["Si", 0.8333, 0.0, 0.1687], ["Si", 0.6667, 0.1667, 0.1687], ["Si", 0.8333, 0.5, 0.1687], ["Si", 0.0, 0.8333, 0.1687], ["Si", 0.0, 0.3333, 0.1687], ["C", 1.0, 0.5, 0.1826], ["C", 0.1667, 0.8333, 0.1826], ["C", 0.0, 0.0, 0.1826], ["C", 0.1667, 0.3333, 0.1826], ["C", 0.3333, 0.6667, 0.1826], ["C", 0.3333, 0.1667, 0.1826], ["C", 0.5, 0.5, 0.1826], ["C", 0.6667, 0.8333, 0.1826], ["C", 0.5, 1.0, 0.1826], ["C", 0.6667, 0.3333, 0.1826], ["C", 0.8333, 0.6667, 0.1826], ["C", 0.8333, 0.1667, 0.1826], ["Si", 1.0, 0.5, 0.2249], ["Si", 0.1667, 0.8333, 0.2249], ["Si", 0.0, 0.0, 0.2249], ["Si", 0.1667, 0.3333, 0.2249], ["Si", 0.3333, 0.6667, 0.2249], ["Si", 0.3333, 0.1667, 0.2249], ["Si", 0.5, 0.5, 0.2249], ["Si", 0.6667, 0.8333, 0.2249], ["Si", 0.5, 1.0, 0.2249], ["Si", 0.6667, 0.3333, 0.2249], ["Si", 0.8333, 0.6667, 0.2249], ["Si", 0.8333, 0.1667, 0.2249], ["C", 0.1667, 0.6667, 0.239], ["C", 0.3333, 0.0, 0.239], ["C", 0.1667, 0.1667, 0.239], ["C", 0.3333, 0.5, 0.239], ["C", 0.5, 0.8333, 0.239], ["C", 0.5, 0.3333, 0.239], ["C", 0.6667, 0.6667, 0.239], ["C", 0.8333, 0.0, 0.239], ["C", 0.6667, 0.1667, 0.239], ["C", 0.8333, 0.5, 0.239], ["C", 0.0, 0.8333, 0.239], ["C", 0.0, 0.3333, 0.239], ["H", 0.1667, 0.6667, 0.2629], ["H", 0.3333, 0.0, 0.2629], ["H", 0.1667, 0.1667, 0.2629], ["H", 0.3333, 0.5, 0.2629], ["H", 0.5, 0.8333, 0.2629], ["H", 0.5, 0.3333, 0.2629], ["H", 0.6667, 0.6667, 0.2629], ["H", 0.8333, 0.0, 0.2629], ["H", 0.6667, 0.1667, 0.2629], ["H", 0.8333, 0.5, 0.2629], ["H", 0.0, 0.8333, 0.2629], ["H", 0.0, 0.3333, 0.2629], ["O", 0.0184, 0.5052, 0.6482], ["O", 0.5917, 0.2741, 0.7074], ["O", 0.946, 0.5072, 0.8441], ["Y", 0.2209, 0.0111, 0.9319], ["Zr", 0.3078, 0.832, 0.68], ["Y", 0.8373, 0.9582, 0.6796], ["Zr", 0.2532, 0.4575, 0.8718], ["O", 0.8802, 0.3712, 0.6965], ["O", 0.4914, 0.997, 0.9654], ["O", 0.5603, 0.521, 0.7053], ["O", 0.2821, 0.5203, 0.7028], ["O", 0.1264, 0.7105, 0.7072], ["O", 0.2112, 0.204, 0.9087], ["O", 0.6672, 0.1397, 0.8497], ["O", 0.8702, 0.3281, 0.7919], ["O", 0.9114, 0.7433, 0.8373], ["Y", 0.6813, 0.6219, 0.7461], ["Y", 0.4351, 0.6615, 0.8122], ["O", 0.9822, 0.5002, 0.9621], ["O", 0.3407, 0.6782, 0.9628], ["O", 0.444, 0.1361, 0.798], ["Y", 0.0922, 0.7203, 0.8634], ["O", 0.6603, 0.3294, 0.9621], ["Y", 0.9529, 0.0484, 0.7443], ["O", 0.9735, 0.6211, 0.905], ["Y", 0.4961, 0.6642, 0.6813], ["Zr", 0.1746, 0.0633, 0.6825], ["O", 0.048, 0.1453, 0.6984], ["Y", 0.0766, 0.3621, 0.6823], ["O", 0.7751, 0.0142, 0.7796], ["Zr", 0.0544, 0.7799, 0.7434], ["O", 0.3228, 0.2458, 0.7079], ["O", 0.66, 0.4813, 0.8118], ["O", 0.0574, 0.1096, 0.7927], ["Y", 0.4308, 0.3316, 0.8068], ["O", 0.4576, 0.8743, 0.793], ["Zr", 0.4327, 0.1604, 0.7402], ["O", 0.502, 0.6536, 0.7625], ["O", 0.6547, 0.5026, 0.9023], ["Y", 0.8311, 0.3022, 0.7413], ["O", 0.2723, 0.427, 0.7923], ["O", 0.2479, 0.8432, 0.9013], ["Y", 0.5261, 0.7354, 0.9344], ["O", 0.4659, 0.3521, 0.7587], ["Zr", 0.4972, 0.3504, 0.6781], ["Y", 0.4561, 0.9988, 0.8774], ["Y", 0.9214, 0.5817, 0.6805], ["O", 0.6622, 0.8286, 0.6483], ["O", 0.2402, 0.9779, 0.757], ["Y", 0.4334, 0.3591, 0.9272], ["O", 0.2709, 0.9195, 0.841], ["O", 0.3447, 0.182, 0.9636], ["O", 0.4904, 0.9988, 0.6492], ["O", 0.0868, 0.4097, 0.9005], ["Y", 0.8683, 0.8949, 0.8111], ["O", 0.6569, 0.3339, 0.6498], ["O", 0.464, 0.1445, 0.9114], ["O", 0.3376, 0.1793, 0.6488], ["O", 0.8677, 0.5639, 0.7439], ["Zr", 0.2953, 0.9154, 0.7979], ["O", 0.0168, 0.0, 0.6478], ["Zr", 0.0578, 0.2941, 0.7983], ["O", 0.7819, 0.3087, 0.9113], ["Y", 0.6699, 0.5912, 0.8556], ["Y", 0.3136, 0.4285, 0.7418], ["O", 0.1104, 0.7254, 0.7849], ["O", 0.1664, 0.8276, 0.9626], ["O", 0.1683, 0.8452, 0.6491], ["Y", 0.0374, 0.2154, 0.9341], ["O", 0.0493, 0.2997, 0.7492], ["O", 0.8333, 0.6681, 0.6491], ["O", 0.5059, 0.523, 0.9623], ["Y", 0.159, 0.6499, 0.9339], ["Y", 0.8887, 0.554, 0.8024], ["O", 0.4985, 0.5006, 0.6476], ["O", 0.3387, 0.6899, 0.649], ["O", 0.6522, 0.7629, 0.8308], ["O", 0.0293, 0.0248, 0.9602], ["O", 0.825, 0.165, 0.9615], ["Zr", 0.8038, 0.5037, 0.9314], ["O", 0.1849, 0.3551, 0.9639], ["O", 0.6886, 0.8452, 0.9644], ["O", 0.5955, 0.121, 0.7522], ["Y", 0.8826, 0.3183, 0.869], ["O", 0.1787, 0.3288, 0.6463], ["O", 0.0632, 0.3009, 0.8432], ["Zr", 0.6364, 0.1345, 0.9365], ["O", 0.3307, 0.0136, 0.7002], ["O", 0.4802, 0.853, 0.7021], ["Y", 0.6694, 0.1552, 0.6792], ["O", 0.2774, 0.6315, 0.85], ["O", 0.5859, 0.9563, 0.9097], ["Y", 0.6533, 0.1168, 0.8027], ["O", 0.8389, 0.1548, 0.6499], ["O", 0.7798, 0.087, 0.7153], ["O", 0.427, 0.4671, 0.8439], ["O", 0.4056, 0.5451, 0.9035], ["O", 0.7148, 0.8094, 0.7177], ["Y", 0.5922, 0.8965, 0.7448], ["O", 0.8939, 0.8129, 0.7679], ["O", 0.0159, 0.8985, 0.7107], ["O", 0.8259, 0.6504, 0.9623]]}, "structure_after_r2scan": {"lattice_angstrom": [[9.228, 5.328, 0.0], [-9.228, 5.328, 0.0], [0.0, 0.0, 44.784]], "sites_fractional": [["Si", 0.0025, 0.4986, 0.6122], ["Si", 0.164, 0.8343, 0.6119], ["Si", 0.0016, 0.9974, 0.6109], ["Si", 0.1694, 0.3312, 0.611], ["Si", 0.3318, 0.6674, 0.6121], ["Si", 0.332, 0.1656, 0.6113], ["Si", 0.4988, 0.4991, 0.6111], ["Si", 0.6628, 0.8297, 0.612], ["Si", 0.4954, 0.996, 0.6126], ["Si", 0.6663, 0.3331, 0.6128], ["Si", 0.8318, 0.6659, 0.6134], ["Si", 0.8362, 0.163, 0.6129], ["C", 0.166, 0.6675, 0.5983], ["C", 0.3321, 0.9994, 0.598], ["C", 0.1668, 0.1641, 0.597], ["C", 0.3337, 0.5016, 0.5978], ["C", 0.4987, 0.8327, 0.598], ["C", 0.4999, 0.3321, 0.5981], ["C", 0.666, 0.6652, 0.5982], ["C", 0.8327, 0.9966, 0.5984], ["C", 0.6668, 0.1649, 0.5999], ["C", 0.8336, 0.4988, 0.5991], ["C", 0.9978, 0.8302, 0.5977], ["C", 0.0002, 0.331, 0.5983], ["Si", 0.1665, 0.6669, 0.5559], ["Si", 0.3329, 0.9997, 0.5558], ["Si", 0.1666, 0.1659, 0.5553], ["Si", 0.3336, 0.5008, 0.5557], ["Si", 0.4996, 0.8331, 0.5558], ["Si", 0.5, 0.333, 0.5557], ["Si", 0.6667, 0.6665, 0.5559], ["Si", 0.8331, 0.9993, 0.5559], ["Si", 0.6668, 0.1663, 0.5565], ["Si", 0.8333, 0.4998, 0.5563], ["Si", 0.9994, 0.8323, 0.5557], ["Si", 0.9996, 0.3327, 0.556], ["C", 0.1667, 0.5, 0.5418], ["C", 0.3333, 0.8333, 0.5418], ["C", 0.1667, 1.0, 0.5418], ["C", 0.3333, 0.3333, 0.5418], ["C", 0.5, 0.6667, 0.5418], ["C", 0.5, 0.1667, 0.5418], ["C", 0.6667, 0.5, 0.5418], ["C", 0.8333, 0.8333, 0.5418], ["C", 0.6667, 1.0, 0.5418], ["C", 0.8333, 0.3333, 0.5418], ["C", 0.0, 0.6667, 0.5418], ["C", 0.0, 0.1667, 0.5418], ["Si", 0.1667, 0.5, 0.4995], ["Si", 0.3333, 0.8333, 0.4995], ["Si", 0.1667, 1.0, 0.4995], ["Si", 0.3333, 0.3333, 0.4995], ["Si", 0.5, 0.6667, 0.4995], ["Si", 0.5, 0.1667, 0.4995], ["Si", 0.6667, 0.5, 0.4995], ["Si", 0.8333, 0.8333, 0.4995], ["Si", 0.6667, 1.0, 0.4995], ["Si", 0.8333, 0.3333, 0.4995], ["Si", 0.0, 0.6667, 0.4995], ["Si", 0.0, 0.1667, 0.4995], ["C", 0.1667, 0.6667, 0.4854], ["C", 0.3333, 0.0, 0.4854], ["C", 0.1667, 0.1667, 0.4854], ["C", 0.3333, 0.5, 0.4854], ["C", 0.5, 0.8333, 0.4854], ["C", 0.5, 0.3333, 0.4854], ["C", 0.6667, 0.6667, 0.4854], ["C", 0.8333, 0.0, 0.4854], ["C", 0.6667, 0.1667, 0.4854], ["C", 0.8333, 0.5, 0.4854], ["C", 0.0, 0.8333, 0.4854], ["C", 0.0, 0.3333, 0.4854], ["Si", 0.1667, 0.6667, 0.4432], ["Si", 0.3333, 0.0, 0.4432], ["Si", 0.1667, 0.1667, 0.4432], ["Si", 0.3333, 0.5, 0.4432], ["Si", 0.5, 0.8333, 0.4432], ["Si", 0.5, 0.3333, 0.4432], ["Si", 0.6667, 0.6667, 0.4432], ["Si", 0.8333, 0.0, 0.4432], ["Si", 0.6667, 0.1667, 0.4432], ["Si", 0.8333, 0.5, 0.4432], ["Si", 0.0, 0.8333, 0.4432], ["Si", 0.0, 0.3333, 0.4432], ["C", 1.0, 0.5, 0.4293], ["C", 0.1667, 0.8333, 0.4293], ["C", 0.0, 0.0, 0.4293], ["C", 0.1667, 0.3333, 0.4293], ["C", 0.3333, 0.6667, 0.4293], ["C", 0.3333, 0.1667, 0.4293], ["C", 0.5, 0.5, 0.4293], ["C", 0.6667, 0.8333, 0.4293], ["C", 0.5, 1.0, 0.4293], ["C", 0.6667, 0.3333, 0.4293], ["C", 0.8333, 0.6667, 0.4293], ["C", 0.8333, 0.1667, 0.4293], ["Si", 1.0, 0.5, 0.387], ["Si", 0.1667, 0.8333, 0.387], ["Si", 0.0, 0.0, 0.387], ["Si", 0.1667, 0.3333, 0.387], ["Si", 0.3333, 0.6667, 0.387], ["Si", 0.3333, 0.1667, 0.387], ["Si", 0.5, 0.5, 0.387], ["Si", 0.6667, 0.8333, 0.387], ["Si", 0.5, 1.0, 0.387], ["Si", 0.6667, 0.3333, 0.387], ["Si", 0.8333, 0.6667, 0.387], ["Si", 0.8333, 0.1667, 0.387], ["C", 0.1667, 0.6667, 0.373], ["C", 0.3333, 0.0, 0.373], ["C", 0.1667, 0.1667, 0.373], ["C", 0.3333, 0.5, 0.373], ["C", 0.5, 0.8333, 0.373], ["C", 0.5, 0.3333, 0.373], ["C", 0.6667, 0.6667, 0.373], ["C", 0.8333, 0.0, 0.373], ["C", 0.6667, 0.1667, 0.373], ["C", 0.8333, 0.5, 0.373], ["C", 0.0, 0.8333, 0.373], ["C", 0.0, 0.3333, 0.373], ["H", 0.1667, 0.6667, 0.3491], ["H", 0.3333, 0.0, 0.3491], ["H", 0.1667, 0.1667, 0.3491], ["H", 0.3333, 0.5, 0.3491], ["H", 0.5, 0.8333, 0.3491], ["H", 0.5, 0.3333, 0.3491], ["H", 0.6667, 0.6667, 0.3491], ["H", 0.8333, 0.0, 0.3491], ["H", 0.6667, 0.1667, 0.3491], ["H", 0.8333, 0.5, 0.3491], ["H", 0.0, 0.8333, 0.3491], ["H", 0.0, 0.3333, 0.3491], ["Si", 0.9943, 0.4974, 0.9995], ["Si", 0.1651, 0.8322, 0.9999], ["Si", 0.0047, 0.0035, 0.9977], ["Si", 0.1705, 0.338, 0.0004], ["Si", 0.3363, 0.6691, 0.0004], ["Si", 0.3343, 0.1699, 0.0004], ["Si", 0.5019, 0.5056, 0.9994], ["Si", 0.6722, 0.837, 0.0005], ["Si", 0.4958, 0.9982, 0.0019], ["Si", 0.6634, 0.3321, 0.9998], ["Si", 0.8308, 0.6646, 0.9988], ["Si", 0.8307, 0.165, 0.9993], ["C", 0.1654, 0.665, 0.0131], ["C", 0.33, 0.0002, 0.0144], ["C", 0.1677, 0.169, 0.0138], ["C", 0.3356, 0.5034, 0.0143], ["C", 0.5018, 0.8343, 0.0145], ["C", 0.5005, 0.3367, 0.0135], ["C", 0.6683, 0.6683, 0.014], ["C", 0.8383, 0.0035, 0.0134], ["C", 0.6656, 0.1668, 0.0139], ["C", 0.8305, 0.4985, 0.0139], ["C", 0.9986, 0.8335, 0.0125], ["C", 0.9987, 0.333, 0.0131], ["Si", 0.1662, 0.666, 0.0559], ["Si", 0.3321, 0.9999, 0.0563], ["Si", 0.1664, 0.1666, 0.0559], ["Si", 0.334, 0.5006, 0.0562], ["Si", 0.5003, 0.833, 0.0564], ["Si", 0.5002, 0.3343, 0.056], ["Si", 0.667, 0.6666, 0.056], ["Si", 0.8349, 0.0008, 0.0558], ["Si", 0.6669, 0.167, 0.0562], ["Si", 0.8325, 0.4995, 0.056], ["Si", 0.9993, 0.8335, 0.0554], ["Si", 0.9994, 0.3329, 0.0557], ["C", 0.1667, 0.5, 0.0702], ["C", 0.3333, 0.8333, 0.0702], ["C", 0.1667, 1.0, 0.0702], ["C", 0.3333, 0.3333, 0.0702], ["C", 0.5, 0.6667, 0.0702], ["C", 0.5, 0.1667, 0.0702], ["C", 0.6667, 0.5, 0.0702], ["C", 0.8333, 0.8333, 0.0702], ["C", 0.6667, 1.0, 0.0702], ["C", 0.8333, 0.3333, 0.0702], ["C", 0.0, 0.6667, 0.0702], ["C", 0.0, 0.1667, 0.0702], ["Si", 0.1667, 0.5, 0.1124], ["Si", 0.3333, 0.8333, 0.1124], ["Si", 0.1667, 1.0, 0.1124], ["Si", 0.3333, 0.3333, 0.1124], ["Si", 0.5, 0.6667, 0.1124], ["Si", 0.5, 0.1667, 0.1124], ["Si", 0.6667, 0.5, 0.1124], ["Si", 0.8333, 0.8333, 0.1124], ["Si", 0.6667, 1.0, 0.1124], ["Si", 0.8333, 0.3333, 0.1124], ["Si", 0.0, 0.6667, 0.1124], ["Si", 0.0, 0.1667, 0.1124], ["C", 0.1667, 0.6667, 0.1265], ["C", 0.3333, 0.0, 0.1265], ["C", 0.1667, 0.1667, 0.1265], ["C", 0.3333, 0.5, 0.1265], ["C", 0.5, 0.8333, 0.1265], ["C", 0.5, 0.3333, 0.1265], ["C", 0.6667, 0.6667, 0.1265], ["C", 0.8333, 0.0, 0.1265], ["C", 0.6667, 0.1667, 0.1265], ["C", 0.8333, 0.5, 0.1265], ["C", 0.0, 0.8333, 0.1265], ["C", 0.0, 0.3333, 0.1265], ["Si", 0.1667, 0.6667, 0.1687], ["Si", 0.3333, 0.0, 0.1687], ["Si", 0.1667, 0.1667, 0.1687], ["Si", 0.3333, 0.5, 0.1687], ["Si", 0.5, 0.8333, 0.1687], ["Si", 0.5, 0.3333, 0.1687], ["Si", 0.6667, 0.6667, 0.1687], ["Si", 0.8333, 0.0, 0.1687], ["Si", 0.6667, 0.1667, 0.1687], ["Si", 0.8333, 0.5, 0.1687], ["Si", 0.0, 0.8333, 0.1687], ["Si", 0.0, 0.3333, 0.1687], ["C", 1.0, 0.5, 0.1826], ["C", 0.1667, 0.8333, 0.1826], ["C", 0.0, 0.0, 0.1826], ["C", 0.1667, 0.3333, 0.1826], ["C", 0.3333, 0.6667, 0.1826], ["C", 0.3333, 0.1667, 0.1826], ["C", 0.5, 0.5, 0.1826], ["C", 0.6667, 0.8333, 0.1826], ["C", 0.5, 1.0, 0.1826], ["C", 0.6667, 0.3333, 0.1826], ["C", 0.8333, 0.6667, 0.1826], ["C", 0.8333, 0.1667, 0.1826], ["Si", 1.0, 0.5, 0.2249], ["Si", 0.1667, 0.8333, 0.2249], ["Si", 0.0, 0.0, 0.2249], ["Si", 0.1667, 0.3333, 0.2249], ["Si", 0.3333, 0.6667, 0.2249], ["Si", 0.3333, 0.1667, 0.2249], ["Si", 0.5, 0.5, 0.2249], ["Si", 0.6667, 0.8333, 0.2249], ["Si", 0.5, 1.0, 0.2249], ["Si", 0.6667, 0.3333, 0.2249], ["Si", 0.8333, 0.6667, 0.2249], ["Si", 0.8333, 0.1667, 0.2249], ["C", 0.1667, 0.6667, 0.239], ["C", 0.3333, 0.0, 0.239], ["C", 0.1667, 0.1667, 0.239], ["C", 0.3333, 0.5, 0.239], ["C", 0.5, 0.8333, 0.239], ["C", 0.5, 0.3333, 0.239], ["C", 0.6667, 0.6667, 0.239], ["C", 0.8333, 0.0, 0.239], ["C", 0.6667, 0.1667, 0.239], ["C", 0.8333, 0.5, 0.239], ["C", 0.0, 0.8333, 0.239], ["C", 0.0, 0.3333, 0.239], ["H", 0.1667, 0.6667, 0.2629], ["H", 0.3333, 0.0, 0.2629], ["H", 0.1667, 0.1667, 0.2629], ["H", 0.3333, 0.5, 0.2629], ["H", 0.5, 0.8333, 0.2629], ["H", 0.5, 0.3333, 0.2629], ["H", 0.6667, 0.6667, 0.2629], ["H", 0.8333, 0.0, 0.2629], ["H", 0.6667, 0.1667, 0.2629], ["H", 0.8333, 0.5, 0.2629], ["H", 0.0, 0.8333, 0.2629], ["H", 0.0, 0.3333, 0.2629], ["O", 0.0121, 0.4985, 0.6489], ["O", 0.5788, 0.2532, 0.7063], ["O", 0.9236, 0.484, 0.8448], ["Y", 0.2182, 0.006, 0.9318], ["Zr", 0.2935, 0.8128, 0.6793], ["Y", 0.8302, 0.937, 0.68], ["Zr", 0.2399, 0.4277, 0.8729], ["O", 0.8689, 0.35, 0.6973], ["O", 0.4876, 0.9968, 0.9658], ["O", 0.5389, 0.4988, 0.7066], ["O", 0.2694, 0.5031, 0.7032], ["O", 0.1096, 0.6918, 0.7062], ["O", 0.2071, 0.1987, 0.9081], ["O", 0.6587, 0.1155, 0.8501], ["O", 0.8585, 0.3067, 0.7922], ["O", 0.901, 0.7234, 0.8374], ["Y", 0.6693, 0.6016, 0.7465], ["Y", 0.4228, 0.6368, 0.8132], ["O", 0.9806, 0.4967, 0.9625], ["O", 0.3429, 0.6758, 0.9631], ["O", 0.4355, 0.1139, 0.8022], ["Y", 0.0822, 0.6962, 0.8636], ["O", 0.6572, 0.3235, 0.9622], ["Y", 0.943, 0.0279, 0.7446], ["O", 0.9717, 0.6111, 0.9059], ["Y", 0.4849, 0.649, 0.6815], ["Zr", 0.165, 0.0474, 0.6817], ["O", 0.0385, 0.1298, 0.6984], ["Y", 0.0651, 0.345, 0.6813], ["O", 0.7616, 0.9907, 0.7794], ["Zr", 0.0431, 0.7616, 0.743], ["O", 0.3127, 0.2276, 0.7074], ["O", 0.651, 0.468, 0.8097], ["O", 0.0438, 0.086, 0.7931], ["Y", 0.4217, 0.3097, 0.8069], ["O", 0.4454, 0.8505, 0.7939], ["Zr", 0.419, 0.1375, 0.7383], ["O", 0.4912, 0.6322, 0.7635], ["O", 0.6501, 0.498, 0.9032], ["Y", 0.8196, 0.2745, 0.7416], ["O", 0.262, 0.4041, 0.7926], ["O", 0.2413, 0.8321, 0.9016], ["Y", 0.5247, 0.7194, 0.9345], ["O", 0.4492, 0.3228, 0.7587], ["Zr", 0.4879, 0.3364, 0.6774], ["Y", 0.4468, 0.9823, 0.8776], ["Y", 0.8997, 0.5559, 0.6808], ["O", 0.6544, 0.8229, 0.6488], ["O", 0.2301, 0.9603, 0.7577], ["Y", 0.4291, 0.3514, 0.9278], ["O", 0.2581, 0.8927, 0.8414], ["O", 0.3402, 0.1761, 0.9637], ["O", 0.4837, 0.9888, 0.6494], ["O", 0.0709, 0.383, 0.8999], ["Y", 0.8563, 0.8728, 0.811], ["O", 0.6583, 0.3318, 0.6505], ["O", 0.457, 0.1328, 0.9111], ["O", 0.3325, 0.17, 0.6488], ["O", 0.8561, 0.5472, 0.7433], ["Zr", 0.285, 0.8951, 0.7984], ["O", 0.0102, 0.9938, 0.6476], ["Zr", 0.0479, 0.2722, 0.7985], ["O", 0.7739, 0.299, 0.9111], ["Y", 0.6638, 0.5716, 0.8553], ["Y", 0.3048, 0.4088, 0.7411], ["O", 0.099, 0.7047, 0.7845], ["O", 0.1659, 0.8265, 0.963], ["O", 0.166, 0.8461, 0.649], ["Y", 0.0306, 0.2065, 0.935], ["O", 0.0361, 0.2756, 0.75], ["O", 0.8316, 0.6657, 0.6499], ["O", 0.5033, 0.5175, 0.9626], ["Y", 0.1597, 0.6503, 0.9354], ["Y", 0.8786, 0.533, 0.8018], ["O", 0.4971, 0.4938, 0.648], ["O", 0.3322, 0.6787, 0.649], ["O", 0.6413, 0.742, 0.832], ["O", 0.026, 0.0197, 0.9607], ["O", 0.8214, 0.1607, 0.9619], ["Zr", 0.8007, 0.4958, 0.932], ["O", 0.1797, 0.3493, 0.9641], ["O", 0.6816, 0.842, 0.9646], ["O", 0.581, 0.1002, 0.7529], ["Y", 0.8706, 0.2952, 0.8689], ["O", 0.1813, 0.3262, 0.6465], ["O", 0.0473, 0.2717, 0.8433], ["Zr", 0.6316, 0.1243, 0.9363], ["O", 0.3146, 0.9926, 0.7005], ["O", 0.4606, 0.8303, 0.7031], ["Y", 0.6643, 0.14, 0.6783], ["O", 0.2602, 0.6007, 0.8503], ["O", 0.5799, 0.9452, 0.9101], ["Y", 0.6409, 0.0935, 0.8032], ["O", 0.8398, 0.1516, 0.65], ["O", 0.7653, 0.0637, 0.7154], ["O", 0.419, 0.4428, 0.8448], ["O", 0.3894, 0.5264, 0.9045], ["O", 0.6996, 0.7865, 0.7177], ["Y", 0.5777, 0.8732, 0.7452], ["O", 0.8817, 0.7922, 0.7679], ["O", 0.0041, 0.8847, 0.7112], ["O", 0.8225, 0.6446, 0.9624]]}, "definitions": "The barrier for holes is the channel's valence edge less the insulator's, and that for electrons is the insulator's conduction edge less the channel's. By our own rule, the glass's valence edge passes over one filled level for every 20 anions, which in oxides usually puts it 0.2 to 0.7 eV under the highest, and with nitrogen can put it further. Its conduction edge passes over up to as many empty levels that are spread over fewer than ten atoms.", "notes_on_the_results": {"caveats": ["Half or more of this design's stacks partly crystallised, so its mean barriers aren't those of a wholly amorphous insulator."]}, "run_times": ["r²SCAN and HSE06 on the channel's crystal (8 atoms): 8 s on 16 vCPUs (Intel Xeon).", "melt, quench and vibrations of the glass with PET-MAD, 6 runs (98 atoms): 1,967 to 2,085 s each on 4 vCPUs (AMD EPYC).", "r²SCAN relaxation of the glass in the DFT code, 6 runs (98 atoms): 103 to 769 s each on 16 vCPUs (AMD EPYC, Intel Xeon).", "levels of the glass in the DFT code, once with HSE06 and twice with dielectric-dependent PBE0, 6 runs (98 atoms): 238 to 758 s each on 16 vCPUs (AMD EPYC, Intel Xeon).", "melt and quench of the insulator on the channel with PET-MAD, 10 runs (270 atoms): 672 to 1,290 s each on 16 vCPUs (AMD EPYC, Intel Xeon).", "r²SCAN relaxation of the stack in the DFT code, 10 runs (366 atoms): 202 to 340 s each on 16 vCPUs (Intel Xeon)."]}